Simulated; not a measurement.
{"what": "The passage of one Zn atom through monolayer 1H-TaS₂ with no defect.", "series": ["Metals through monolayer 1H-TaS₂ with no defect (the metal changes)", "Zn through openings in monolayer 1H-TaS₂ (the opening changes)", "Zn through sheets with no defect (the sheet changes)"], "method": "Plane-wave PAW DFT in our DFT code, with a smooth cutoff about 360 eV, Gaussian smearing of 0.1 eV, a dipole correction and a search for lower electronic states at each minimum and top. Structures, and every value that names no other method, are from rev-vdW-DF2 on a shifted 2×2 k-mesh, at its own lattice constant. The values of r²SCAN+rVV10, RPBE are single points at those structures, and not their own minima or saddles. RPBE has no dispersion. In our tests r²SCAN+rVV10 made cells of this sheet magnetic with no guest, which is probably false and makes that method's values noisy. Each value under energies includes the change that rev-vdW-DF2 gave on a shifted 4×4 k-mesh. The periodic cell is neutral, with one guest, and the sheet free-standing, with no substrate, metal film or field. Energies are static, with no zero-point or thermal terms, and with collinear spin and no spin–orbit coupling.", "search": "The learned potential PET-MAD-S 1.6 proposed the structures: it dropped the atom on up to ten spots of each face (or of one, where they're alike) and put it at 16 random places in the sheet, all within 2.5 Å of the cell's middle, and relaxed 10 ways through, of which 3 had their minima relaxed in DFT. The minima and tops given here were then relaxed in rev-vdW-DF2, with every atom free and the cell fixed, the tops by a climbing elastic band. The atom was also dropped on any of the usual sites that those lacked in rev-vdW-DF2 itself. The path is the lowest over all those hops, which may be joined through copies by symmetry. Hops that looked far lower than the highest weren't climbed. No path was tried on which the atom stays behind in place of one of the sheet's, so a lower route may exist. The landings and the path were chosen on the coarser k-mesh. In choosing the deepest minimum, one more within 0.15 eV of the lowest was also compared on the finer one.", "lab_check": "The barriers are unchecked, as we found no measured one for a metal's passage through a known opening. Against related measurements, mostly on supported sheets or bulk crystals, r²SCAN+rVV10 missed two of our marks. Taking a top under the free atom's energy plus 0.3 eV as passable, it gave 4 of 5 reported outcomes (3 of them inferred with DFT's help), but not the only one that was blocked, Au at bilayer silica. For K on graphene it gave a binding 46% (0.46 eV) stronger, and a height just over 7% lower, than those on graphite, against marks of 25% and 7%. It met our marks on 6 bond lengths in graphene's holes (1.2% off on average; 4 are EXAFS fits of N-doped carbon powders) and on adatoms' sites and magnetism (5 of 6 right, but not Co's site).", "known_errors": "The search can miss a lower path or minimum. A second one, with other random starts and twice the effort, moved 5 of 58 random cases' barriers by over 0.1 eV: one down by 0.4 eV (53%), and four up by 8 to 14%. Another learned potential led DFT to a barrier over 0.1 eV lower in 2 of 27 (by 4 to 5%), and to such a deeper minimum in 1 of 28 (by 7% of its binding). Cells about twice as large moved 10 barriers by 0.05 eV on average (1.5% of their mean, but 45% of the smallest), and their binding energies by up to 7%, though the cases that depend most on the k-mesh weren't among them. In 4 cases VASP, on the same structures, differed by up to 0.02 eV in the barrier (at most 8%) and up to 0.13 eV in the binding energy (29% of that one).", "definitions": "A minimum counts if the guest has pulled none of the sheet's atoms from its place, or else only where no other was found. A landing is the lowest such one that an atom dropped from that side relaxed into, which can lie within the sheet, or at which the proposed paths stopped at over 2.1 Å from the middle on that side, if the way from there has the same top. A barrier is the path's top over that landing, so it leaves out the energy to get away again afterwards. The binding energy is the free atom's and the empty sheet's, less that of the deepest minimum that counts, which needn't lie on the path. A height is over the sheet's middle plane, as that lies about the atom. The solid metal is hcp Zn.", "empty_sheet": {"cell": "Ta16S32", "unstrained_lattice_constant_A": 3.325, "faces_are_alike": true, "widest_straight_channel_radius_to_the_nuclei_A": 1.92, "cell_moment_muB": {"rev-vdW-DF2": 0.0, "r²SCAN+rVV10": 0.02, "RPBE": 0.05}, "work_function_of_the_upper_face_eV": 6.12}, "free_atom_moment_muB": {"rev-vdW-DF2": 0.0, "r²SCAN+rVV10": 0.0, "RPBE": 0.0}, "energies": {"barrier_from_above_eV": {"rev-vdW-DF2": 3.49, "r²SCAN+rVV10": 3.47, "RPBE": 3.55}, "binding_energy_eV": {"rev-vdW-DF2": 0.79, "r²SCAN+rVV10": 0.92, "RPBE": 0.26}, "top_over_the_free_atom_eV": {"rev-vdW-DF2": 2.71, "r²SCAN+rVV10": 2.55, "RPBE": 3.29}, "deepest_minimum_over_the_solid_metal_eV": {"rev-vdW-DF2": 0.32}, "top_over_the_solid_metal_eV": {"rev-vdW-DF2": 3.81}}, "agreement": {"barrier_from_above": "The 3 functionals span 0.08 eV (2% of rev-vdW-DF2's value), and agree on the sign.", "binding_energy": "The 3 functionals span 0.66 eV (84% of rev-vdW-DF2's value), and agree on the sign.", "top_over_the_free_atom": "The 3 functionals span 0.74 eV (27% of rev-vdW-DF2's value), and agree on the sign."}, "rates": {"about": "log₁₀ of the passages a second of an atom at the upper landing, by Arrhenius's law with an assumed, and not calculated, attempt frequency of 10¹³ per second. It leaves out getting away on the far side, and the atom's leaving by easier ways.", "at_100_C": {"rev-vdW-DF2": -34.1, "r²SCAN+rVV10": -33.9, "RPBE": -34.9, "spread_in_decades": 1.1}, "at_400_C": {"rev-vdW-DF2": -13.1, "r²SCAN+rVV10": -13.0, "RPBE": -13.6, "spread_in_decades": 0.6}}, "landing_from_above": {"height_A": 2.8, "nearest_neighbours_A": {"S": [2.31, 2.32, 2.32], "Ta": [2.87]}, "guest_hirshfeld_moment_muB": 0.0, "guest_bader_charge_e": 0.79, "largest_move_of_a_sheet_atom_A": 0.11, "cell_moment_muB": {"rev-vdW-DF2": 0.0, "r²SCAN+rVV10": 0.01, "RPBE": 0.0}, "work_function_of_the_upper_face_eV": 5.51}, "top_of_the_path": {"height_A": -0.33, "nearest_neighbours_A": {"S": [2.22, 2.3, 2.33], "Ta": [2.62, 2.66, 2.77]}, "guest_hirshfeld_moment_muB": 0.0, "guest_bader_charge_e": 0.58, "sheet_bonds_opened": ["S–Ta from 2.48 to 4.29 Å", "S–Ta from 2.48 to 3.97 Å"], "largest_move_of_a_sheet_atom_A": 1.34, "cell_moment_muB": {"rev-vdW-DF2": 0.0, "r²SCAN+rVV10": 1.87, "RPBE": 0.0}, "work_function_of_the_upper_face_eV": 5.78, "energy_of_bending_the_sheet_alone_eV": 4.51}, "path": {"about": "From above to below, in rev-vdW-DF2, without the finer mesh. Energies count from the landing from above, and the images' include the smearing's entropy.", "steps": [{"minimum_eV": 0.0, "height_A": 2.8, "nearest_neighbours_A": {"S": [2.31, 2.32, 2.32], "Ta": [2.87]}}, {"hop": "climbed", "top_eV": 3.55, "images_height_A": [2.8, 2.35, 1.39, 0.66, -0.33, -1.06, -1.84, -2.43, -2.8], "images_eV": [0.0, 0.84, 1.76, 3.45, 3.54, 2.56, 1.16, 0.8, 0.0], "images_cell_moment_muB": [0, 0, 0, 0, 0, 0, 0, 0, 0]}, {"minimum_eV": 0.0, "height_A": -2.8, "nearest_neighbours_A": {"S": [2.31, 2.32, 2.32], "Ta": [2.87]}}], "higher_paths_tops_eV": [4.16]}, "structures": {"about": "Cartesian positions in Å, from rev-vdW-DF2, of the guest and of 24 of the sheet's atoms about its way.", "cell": [[13.302, 0.0, 0.0], [-6.651, 11.52, 0.0], [0.0, 0.0, 17.0]], "empty": ["Ta 0.00 1.92 0.00", "S 1.66 0.96 1.57", "S 1.66 0.96 -1.57", "Ta -1.66 4.79 0.00", "S 0.00 3.84 1.57", "S 0.00 3.84 -1.57", "Ta 1.66 -0.96 0.00", "S 3.32 -1.92 1.56", "S 3.32 -1.92 -1.56", "Ta 3.31 1.92 0.00", "S -4.99 0.96 1.57", "S -4.99 0.96 -1.57", "Ta -4.98 -0.96 0.00", "S -3.33 -1.92 1.57", "S -3.33 -1.92 -1.57", "Ta -3.33 1.92 0.00", "S -1.66 0.96 1.57", "S -1.66 0.96 -1.57", "S -3.32 3.84 1.57", "S -3.32 3.84 -1.57", "Ta -0.01 -3.83 0.00", "Ta -1.67 -0.96 0.00", "S 0.00 -1.92 1.57", "S 0.00 -1.92 -1.57"], "landing_from_above": ["Zn -0.01 1.92 2.76", "Ta 0.00 1.92 -0.11", "S 1.71 0.93 1.55", "S 1.70 0.94 -1.54", "Ta -1.74 4.81 0.00", "S 0.00 3.90 1.54", "S -0.01 3.88 -1.53", "Ta 1.64 -1.02 -0.01", "S 3.32 -1.92 1.55", "S 3.33 -1.92 -1.55", "Ta 3.36 1.97 -0.01", "S -4.99 0.96 1.57", "S -4.99 0.95 -1.57", "Ta -5.01 -0.97 0.00", "S -3.33 -1.92 1.56", "S -3.34 -1.92 -1.56", "Ta -3.38 1.98 0.00", "S -1.71 0.93 1.54", "S -1.70 0.94 -1.53", "S -3.33 3.84 1.61", "S -3.33 3.84 -1.60", "Ta -0.01 -3.81 0.01", "Ta -1.63 -1.03 -0.01", "S 0.00 -1.93 1.60", "S 0.00 -1.93 -1.60"], "top_of_the_path": ["Zn -0.43 0.47 -0.33", "Ta 0.49 2.42 1.15", "S 1.92 0.75 1.94", "S 1.61 1.04 -1.24", "Ta -1.71 4.90 0.28", "S 0.04 4.39 2.21", "S -0.02 3.66 -0.95", "Ta 1.85 -1.07 -0.01", "S 3.36 -1.98 1.60", "S 3.41 -1.94 -1.60", "Ta 3.38 1.98 0.25", "S -4.94 0.86 1.48", "S -5.10 1.02 -1.67", "Ta -5.11 -0.98 -0.25", "S -3.19 -1.79 0.98", "S -3.80 -2.28 -2.14", "Ta -3.47 1.98 -0.06", "S -1.58 1.33 1.50", "S -2.10 0.67 -1.78", "S -3.42 3.83 1.65", "S -3.21 3.87 -1.50", "Ta -0.01 -3.87 -0.21", "Ta -1.85 -1.62 -1.13", "S -0.23 -1.73 1.07", "S 0.30 -2.05 -1.99"]}, "run_times": ["relaxation with rev-vdW-DF2 in our DFT code (3 atoms): 9 s on 8 vCPUs (AMD EPYC).", "starting structures, relaxed by the learned potential PET-MAD-S 1.6 (48 atoms): 29 s on 4 vCPUs (AMD EPYC).", "rev-vdW-DF2 relaxations in our DFT code, with searches for lower electronic states, 6 runs (48 to 49 atoms): 63 to 257 s each on 16 vCPUs (AMD EPYC).", "a search for resting places and paths, by the learned potential PET-MAD-S 1.6 (49 atoms): 745 s on 8 vCPUs (AMD EPYC).", "rev-vdW-DF2 climbing elastic band in our DFT code, with a search for lower electronic states at its top, 3 runs (49 atoms): 411 to 616 s each on 16 vCPUs (AMD EPYC).", "single points in our DFT code, with searches for lower electronic states, by rev-vdW-DF2, r²SCAN+rVV10, RPBE, 5 runs (1 to 49 atoms): 28 to 2,705 s each on 16 vCPUs (AMD EPYC, AMD EPYC 9755, Intel Xeon).", "single points in our DFT code, with searches for lower electronic states, by rev-vdW-DF2 (48 atoms): 111 s on 16 vCPUs (AMD EPYC).", "rev-vdW-DF2 relaxation of the solid metal in our DFT code (2 atoms): 35 s on 8 vCPUs (Intel Xeon)."]}